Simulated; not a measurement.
{"formula": "Sr2La4Mg2RuO12", "space_group": "I4/mmm", "property": "plasma frequency and Fermi velocity", "method": {"name": "r²SCAN", "program": "The DFT code and BoltzTraP2 26.3.1", "known_error": "In our tests on 28 metals, its plasma frequencies missed the measured ones by 13% in the median and were mostly too high, most of all in the magnets Fe and FeSn, at 1.7 and 2.6 times the measured."}, "notes": ["BoltzTraP2 interpolated the bands from 11346 irreducible k-points. The sums over the Fermi surface are at 300 K, without spin–orbit coupling. The plasma frequency is Drude's, unscreened. All electrons are taken to have one mean free path λ, which isn't calculated. Correlations that make electrons heavier are left out.", "These are the figures of the magnetic order that is given, and can change much with that order.", "The remaining notes are on the crystal's structure and ground state.", "Without a U, r²SCAN can turn an insulating oxide or halide with moments into a metal.", "r²SCAN can give a metal moments that are too large, or that the real one lacks, and can choose the wrong order."], "caution": "Some of these results are doubtful; see the notes after them.", "values": {"plasma_frequency_eV": 1.51, "rms_fermi_velocity_1e5_m_per_s": 4.41, "resistivity_times_mean_free_path_1e-16_ohm_m2": 98.7, "lowest_plasma_frequency_eV": 0.01, "highest_plasma_frequency_eV": 1.85, "resistivity_times_mean_free_path_along_best_axis_1e-16_ohm_m2": 65.8, "resistivity_times_mean_free_path_along_worst_axis_1e-16_ohm_m2": null, "spin_polarisation_of_current_percent": -100}, "structure": {"cell": {"a": 3.88, "c": 37.847}, "sites": [["Sr", "4e", 0, 0, 0.4518], ["La", "4e", 0, 0, 0.1212], ["La", "4e", 0, 0, 0.2125], ["Mg", "4e", 0, 0, 0.3335], ["Ru", "2a", 0, 0, 0], ["O", "4c", 0, 0.5, 0], ["O", "4e", 0, 0, 0.055], ["O", "4e", 0, 0, 0.2741], ["O", "4e", 0, 0, 0.3899], ["O", "8g", 0, 0.5, 0.1669]], "relaxed_in": "r²SCAN", "starting_structure": "a calculated one from the Alexandria database"}, "ground_state": {"method": "r²SCAN", "program": "dft", "energy_above_hull_meV_per_atom": 51, "magnetic_order": "ferromagnetic", "kind_of_order_is_decided_in_this_method": false}, "notes_on_the_results": {"notes": ["The plasma frequency is 1.85 eV in the ab plane and 0.01 along c, with a root mean square of 1.51.", "The resistivity times λ is 65.8 × 10⁻¹⁶ Ω m² in the ab plane and over 100000 along c, with a harmonic mean of 98.7. A product of over 999 isn't given as a value, since it is only rough, and the k-mesh's noise can make it far too low.", "The mean plasma frequency is 0.04 eV for the majority spin and 1.51 eV for the minority spin, which add in squares. In these sums the two spins have 0.00 and 0.06 states per eV and atom. With one relaxation time, the current's spin polarisation is 100%, in favour of the minority spin.", "A plasma frequency under 0.2 eV may be mostly the k-mesh's noise.", "The remaining notes are on the crystal's structure and ground state.", "Another structure of this formula, one from the Materials Project in space group P4/nmm, lies 9 meV per atom below the crystal.", "The magnetic order is undecided, since the lowest states are too close to rank with confidence.", "The Ru ions lie on a symmetry axis and, by a rough count from the net moment, may have their d level partly filled, and no run started from a Jahn–Teller distortion that alternates from ion to ion. So r²SCAN could have missed a gap that needs such a distortion, or an order of the orbitals or charges.", "The ground state leaves out spin–orbit coupling, which is strong on Ru, and can change or remove the moments, and with them the order and any gap."]}, "run_times": {"this_property": ["r²SCAN single point with band energies, 41 runs (21 atoms, 324 k-points, spin-polarised): from 27 s (bands at 40 k-points) to 4.2 min (bands at 512 k-points) on 16 vCPUs (Intel Xeon), summing to 78 min.", "BoltzTraP2, band interpolation and Boltzmann transport, 5 runs (21 atoms, 7 bands): from 3 s (210 irreducible k-points) to 10 s (1,235 irreducible k-points) on 4 vCPUs (AMD EPYC), summing to 25 s.", "BoltzTraP2, band interpolation and Boltzmann transport, 2 runs (21 atoms, 7 bands): 65 s (3,582 irreducible k-points) and 11 min (11,346 irreducible k-points) on 32 vCPUs.", "Together these used 27 vCPU-hours."]}}